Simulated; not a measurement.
{"formula": "Zr8Ga4CN3", "space_group": "P-3m1", "property": "relaxed structure and formation energy", "method": {"name": "r²SCAN", "program": "dft", "known_error": "On alloys and other crystals with few anions or none in our tests, it missed measured formation enthalpies by 0.05 eV per atom and volumes by 1.5% on average. Its competing phases and elements may have used any of our builds. Put on one zero, their energies agreed within 0.13 meV per atom in nine of ten, but about one magnetic run in fifty ended in another state."}, "notes": ["A learned potential took the relaxation's first steps, and DFT finished it. No distortion of lower symmetry was looked for, except any that an order of spins or orbitals brings, so the crystal may be unstable against one.", "The hull is built from a list of measured and predicted phases of these elements, in the same method. Most of those were relaxed by a learned potential and then loosely by DFT, which in a few left the potential's cell as it was.", "In our tests the cohesive energies of 22 transition metals missed by 0.4 eV per atom on average, and a compound carries its elements' errors in proportion.", "The states at the Fermi level are averaged over about 0.1 eV.", "A label such as Zr1 counts that element's sites, in the structure's order.", "Our list of phases has no other structure of this formula, so none was compared."], "values": {"formation_energy_eV_per_atom": -1.16, "energy_above_hull_meV_per_atom": 75, "cohesive_energy_eV_per_atom": 6.09, "band_gap_eV": 0.0, "states_at_fermi_level_per_eV_per_atom": 0.33, "unenhanced_sommerfeld_coefficient_mJ_per_K2_per_mol_of_atoms": 0.77, "density_g_per_cm3": 6.76, "volume_Å3_per_atom": 16.33, "magnetic_order": "none", "dimensions_of_bonding": 3, "is_polar": false, "nearest_neighbours_Å": {"Zr–N": 2.27, "Zr–C": 2.29, "Zr–Ga": 2.91}, "neighbours": {"Zr1": "3 C at 2.29 Å, 3 Ga at 2.96 Å and 9 Zr (3 at 3.18 and 6 at 3.28 Å)", "Zr2, Zr3 and Zr4": "3 N at 2.27 to 2.28 Å, 3 Ga at 2.91 to 2.93 Å and 9 Zr at 3.15 to 3.28 Å", "Ga1": "6 Zr (3 at 2.91 and 3 at 2.92 Å) and 6 Ga at 3.28 Å [anticuboctahedron]", "Ga2": "6 Zr (3 at 2.93 and 3 at 2.96 Å) and 6 Ga at 3.28 Å [anticuboctahedron]", "C": "6 Zr at 2.29 Å [CZr₆ octahedron]", "N1 and N2": "6 Zr at 2.27 to 2.28 Å [NZr₆ octahedron]"}, "lowest_mixture_of_other_formulas": [{"formula": "ZrGa", "space_group": "I4_1/amd", "share_of_atoms": 0.5, "formation_energy_eV_per_atom": -0.724, "structure_is_from": "the Materials Project"}, {"formula": "Zr3CN2", "space_group": "Immm", "share_of_atoms": 0.375, "formation_energy_eV_per_atom": -1.675, "structure_is_from": "Alexandria"}, {"formula": "ZrN", "space_group": "P6_3/mmc", "share_of_atoms": 0.125, "formation_energy_eV_per_atom": -1.953, "structure_is_from": "our own calculations"}], "energy_above_that_mixture_meV_per_atom": 75}, "structure": {"cell": {"a": 3.285, "c": 27.959}, "sites": [["Zr", "2d", "1/3", "2/3", 0.0456], ["Zr", "2d", "1/3", "2/3", 0.2067], ["Zr", "2d", "1/3", "2/3", 0.5451], ["Zr", "2d", "1/3", "2/3", 0.7035], ["Ga", "2d", "1/3", "2/3", 0.3757], ["Ga", "2d", "1/3", "2/3", 0.8733], ["C", "1a", 0, 0, 0], ["N", "1b", 0, 0, 0.5], ["N", "2c", 0, 0, 0.2511]], "relaxed_in": "r²SCAN", "before_relaxation": {"source": "a calculated one, made by putting other elements into a structure from the Materials Project or the Crystallography Open Database and relaxing it with the learned potential PET-OMat", "space_group": "P-3m1", "cell": {"a": 3.281, "c": 28.262}, "sites": [["Zr", "2d", "1/3", "2/3", 0.0454], ["Zr", "2d", "1/3", "2/3", 0.2073], ["Zr", "2d", "1/3", "2/3", 0.5447], ["Zr", "2d", "1/3", "2/3", 0.7034], ["Ga", "2d", "1/3", "2/3", 0.3759], ["Ga", "2d", "1/3", "2/3", 0.873], ["C", "1a", 0, 0, 0], ["N", "1b", 0, 0, 0.5], ["N", "2c", 0, 0, 0.2519]]}}, "notes_on_the_results": {"notes": ["Through its 3 C, Zr1 shares edges with 3 Zr, and corners with 9 Zr (Zr–C–Zr 92 to 180°). Through their 3 N, Zr2 to Zr4 each share edges with 3 Zr, and corners with 9 Zr (Zr–N–Zr 92 to 180°). That count leaves out Ga.", "The formation energy is relative to ω-Zr (lower in r²SCAN than its usual form), α-Ga, graphite and N₂ molecules.", "The ZrN in the mixture lies 16 meV per atom below a measured form, which is in space group Fm-3m (COD 1538058).", "No lower state came from starting with parallel spins."]}, "run_times": {"relaxation_and_ground_state": ["The learned potential PET-MAD, first guess at the structure, which DFT may not use (16 atoms): 13 s on 4 vCPUs (Intel Xeon).", "r²SCAN single point, 4 runs (16 atoms): from 6 s (144 k-points, light settings) to 14 s (144 k-points, spin-polarised, light settings) on 4 vCPUs, summing to 39 s.", "r²SCAN single point (16 atoms, 441 k-points): 9 s on 16 vCPUs (AMD EPYC).", "r²SCAN relaxation (16 atoms, 144 k-points, 5 steps): 10 s on 16 vCPUs (AMD EPYC).", "r²SCAN single point with band energies (16 atoms, 225 k-points, bands at 102 k-points): 14 s on 16 vCPUs (Intel Xeon).", "Together these used 12 vCPU-minutes."]}}